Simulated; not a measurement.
{"formula": "Cu2GaSe3", "space_group": "Imm2", "property": "optical response and colour of a metal", "method": {"name": "r²SCAN", "program": "dft", "known_error": "In our tests on 21 metals, its reflectance near 633 nm missed the measured one by 4 percentage points in the median, but by 19 to 28 in copper, TiN and AuAl₂, and in an earlier test by 38 in VN."}, "notes": ["The spectrum is that of independent particles, without local fields or spin–orbit coupling. The free electrons' damping isn't calculated, but taken as 0.1 eV. The transitions between bands are smeared by 0.1 eV, and their lifetimes, which would smooth peaks and dips, are left out.", "A reflectance is a flat surface's at normal incidence, and the colour is that of its mirror reflection in daylight. They and ε are means over polarisations. The film is free-standing and has that mean ε, and the sunlight is AM1.5G. The sphere is far smaller than the wavelength, and a value for a range is a mean over photon energy. The dip is the lowest clear local minimum from 390 to 750 nm, and its place is only rough.", "r²SCAN puts the filled d bands of Cu too high, so any transitions from them begin too low, in a true metal by some tenths of an eV.", "The lowest plasmon is taken as the first energy at which ε₁ rises through zero with an ε₂ under 2, or under 5 if that zero is sharp. The strongest peak of energy loss can lie far higher."], "values": {"unscreened_plasma_energy_of_free_electrons_eV": 2.98, "least_unscreened_plasma_energy_over_polarisations_eV": 2.62, "polarisation_of_plasmon_and_onset": "along a", "lowest_plasmon_eV": 1.61, "interband_onset_eV": null, "width_of_clear_window_above_plasmon_eV": 0.0, "reflectance_percent": {"450 nm": 24, "550 nm": 18, "633 nm": 11, "650 nm": 10}, "permittivity_at_633_nm": {"ε1": 4.0, "ε2": 0.67}, "dip_in_reflectance": {"wavelength_nm": 720, "reflectance_percent": 7}, "interband_ε2": {"0.5 eV": 24, "0.75 eV": 12, "1 eV": 5.3, "1.25 eV": 1.7, "1.5 eV": 0.92, "2 eV": 0.56, "3 eV": 3.7, "5 eV": 8.1}, "colour_CIELAB": {"L*": 49, "a*": -6, "b*": -11, "C*": 12}, "sunlight_absorbed_by_an_opaque_piece_percent": 65, "daylight_through_a_10_nm_film_percent": 81, "width_of_hyperbolic_range_eV": 0.0, "absorption_of_a_small_sphere_in_water_um2_per_um3": {"400 to 700 nm": 6.0, "700 to 1350 nm": 22}, "mean_interband_ε2_from_800_to_2500_nm": 7.7}, "structure": {"cell": {"a": 3.871, "b": 11.78, "c": 5.595}, "sites": [["Cu", "4d", 0, 0.3314, 0], ["Ga", "2a", 0, 0, 0.0171], ["Se", "2b", 0, 0.5, 0.2477], ["Se", "4d", 0, 0.1702, 0.2554]], "relaxed_in": "r²SCAN", "starting_structure": "a calculated one from the Alexandria database"}, "ground_state": {"method": "r²SCAN", "program": "dft", "energy_above_hull_meV_per_atom": 0, "magnetic_order": "none"}, "notes_on_the_results": {"notes": ["The free electrons' plasma energy is 2.98 eV (3.3 along a, 2.6 along b and 3.0 along c). The plasmon is given for light polarised along a, where the crystal conducts best. With the transitions between bands, the lowest plasmon lies at 1.61 eV, where that polarisation's ε₁ rises through zero and ε₂, with the free electrons' part, is 1.5. By axis, the lowest plasmons are: 1.61 eV along a, 1.45 eV along b and 1.47 eV along c.", "Up to 8 eV, the mean ε₂ of the transitions between bands has a local peak of 8.3 at 6.3 eV. For light polarised along a, the ε₂ of the transitions between bands is already over 1 at 0.3 eV, the lowest energy that is looked at, so no onset is given. But it falls under 1 higher up. Counting only energies below 5 eV, it stays there longest from 1.71 eV, and that stretch ends at 2.14 eV. It is over 1 at the plasmon, so no clear window, in which it would stay under 1, opens there.", "At 633 nm, depending on the polarisation, it reflects 8% along a, 14% along b and 13% along c, a contrast of 6 points.", "Between 0.5 and 5 eV, a small sphere of it in water absorbs with its most prominent peak at 1.26 eV, where its cross-section for each volume is 56 μm² per μm³ and ε is −3.0 + 1.9i for the polarisation that absorbs most. The sphere's plasmon needs ε₁ near −3.5 and a small ε₂.", "From 1.45 eV to 1.60 eV, ε₁ is negative for one polarisation and positive for another, and that is the widest of several such stretches. But to count as hyperbolic it has to be larger in size than ε₂ in both, and no such range is 0.05 eV wide. Within that stretch it comes nearest at 1.49 eV, where ε is −1.2 + 1.6i along a, 0.60 + 0.73i along b and 0.18 + 1.2i along c."]}, "run_times": {"this_property": ["r²SCAN single point with independent-particle optics (6 atoms, 480 k-points, 37 empty bands, k·p interpolation between the k-points): 24 min on 4 vCPUs (AMD EPYC)."]}}